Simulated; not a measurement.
{"formula": "CsYbGaTe3", "space_group": "Cmcm", "property": "relaxed structure and formation energy", "method": {"name": "r²SCAN+rVV10", "program": "dft", "known_error": "On compounds with a large volume per atom in our tests, it missed measured formation enthalpies by 0.06 eV per atom and volumes by 1.7% on average. Its competing phases and elements may have used any of our builds. Put on one zero, their energies agreed within 0.13 meV per atom in nine of ten, but about one magnetic run in fifty ended in another state."}, "notes": ["A learned potential took the relaxation's first steps, and DFT finished it. No distortion of lower symmetry was looked for, except any that an order of spins or orbitals brings, so the crystal may be unstable against one.", "The values with spin–orbit coupling rest on a further run, with no atom moved and the spins started along c. All the others leave it out.", "The hull is built from a list of measured and predicted phases of these elements, in the same method. Most of those were relaxed by a learned potential and then loosely by DFT, which in a few left the potential's cell as it was.", "A label such as Te1 counts that element's sites, in the structure's order.", "The formation energy is relative to bcc Cs, fcc Yb, α-Ga and trigonal Te.", "Our list of phases has no other structure of this formula, so none was compared.", "r²SCAN binds trivalent Yb too weakly, by about 0.6 eV for each Yb atom beyond its usual error, and divalent YbCl₂ by 0.4, in our tests against measurement.", "r²SCAN+rVV10 can give a metal moments that are too large, or that the real one lacks, and can choose the wrong order."], "caution": "Some of these results are doubtful; see the notes after them.", "structure": {"cell": {"a": 4.489, "b": 16.686, "c": 11.778}, "sites": [["Cs", "4c", 0, 0.2568, 0.25], ["Yb", "4a", 0, 0, 0], ["Ga", "4c", 0, 0.5401, 0.25], ["Te", "4c", 0, 0.9441, 0.25], ["Te", "8f", 0, 0.376, 0.5622]], "relaxed_in": "r²SCAN+rVV10", "before_relaxation": {"source": "a calculated one from the Open Quantum Materials Database", "space_group": "Cmcm", "cell": {"a": 4.46, "b": 17.369, "c": 12.178}, "sites": [["Cs", "4c", 0, 0.2534, 0.25], ["Yb", "4a", 0, 0, 0], ["Ga", "4c", 0, 0.5433, 0.25], ["Te", "4c", 0, 0.9449, 0.25], ["Te", "8f", 0, 0.3785, 0.5671]]}}, "values": {"formation_energy_eV_per_atom": -1.184, "energy_above_hull_meV_per_atom": 28, "cohesive_energy_eV_per_atom": 3.44, "band_gap_eV": 0.0, "states_at_fermi_level_per_eV_per_atom": null, "unenhanced_sommerfeld_coefficient_mJ_per_K2_per_mol_of_atoms": null, "density_g_per_cm3": 5.71, "volume_Å3_per_atom": 36.76, "magnetic_order": "ferromagnetic", "kind_of_order_is_decided_in_this_method": false, "net_moment_μB_per_formula_unit": 0.22, "formation_energy_with_spin_orbit_eV_per_atom": -1.176, "band_gap_with_spin_orbit_eV": 0.0, "states_at_fermi_level_with_spin_orbit_per_eV_per_atom": null, "dimensions_of_bonding": 3, "is_polar": false, "nearest_neighbours_Å": {"Ga–Te": 2.62, "Yb–Te": 3.09, "Cs–Te": 3.85}, "neighbours": {"Cs": "8 Te (6 at 3.85 and 2 at 4.18 Å)", "Yb": "6 Te (2 at 3.09 and 4 at 3.14 Å) [YbTe₆ octahedron]", "Ga": "4 Te (2 at 2.62 and 2 at 2.76 Å) [GaTe₄ tetrahedron, angles 108 to 115°]", "Te1": "2 Ga at 2.76 Å (109° apart), 2 Yb at 3.09 Å and 2 Cs at 3.85 Å", "Te2": "1 Ga at 2.62 Å, 2 Yb at 3.14 Å and 3 Cs (2 at 3.85 and 1 at 4.18 Å)"}, "shortest_distances_of_other_pairs_Å": {"Yb–Ga": 3.76}, "lowest_mixture_of_other_formulas": [{"formula": "CsGaTe2", "space_group": "C2/c", "share_of_atoms": 0.583, "formation_energy_eV_per_atom": -0.895, "structure_is_from": "the Materials Project"}, {"formula": "Yb5Te6", "space_group": "C2/m", "share_of_atoms": 0.229, "formation_energy_eV_per_atom": -1.755, "structure_is_from": "our own calculations"}, {"formula": "CsYb3Te4", "space_group": "P6_3/mmc", "share_of_atoms": 0.167, "formation_energy_eV_per_atom": -1.725, "structure_is_by_analogy": true}, {"formula": "Ga", "share_of_atoms": 0.021}], "energy_above_that_mixture_meV_per_atom": 28}, "notes_on_the_results": {"notes": ["Through its 6 Te, Yb shares edges with 2 Yb and 4 Ga, and corners with 2 Yb (Yb–Te–Yb 145°). Through its 4 Te, Ga shares edges with 4 Yb, and corners with 2 Ga (Ga–Te–Ga 109°). That count leaves out Cs.", "The magnetic order is undecided, since the lowest states are too close to rank with confidence.", "It has no gap, as the valence and conduction bands overlap, by at least 0.39 eV. r²SCAN puts ytterbium's filled 4f states too high, which often closes a gap, and then makes its magnetic order unreliable. In that functional the crystal's electrons nearly fill whole bands, so the real one may well be a semiconductor.", "Its moment on Yb probably comes from its 4f states lying too high, since divalent Yb has none.", "No value is given for the states at the Fermi level or the Sommerfeld coefficient, since the states vary too steeply with energy there for an average to describe them."]}, "run_times": {"relaxation_and_ground_state": ["The learned potential PET-MAD, first guess at the structure, which DFT may not use (12 atoms): 15 s on 4 vCPUs (AMD EPYC).", "r²SCAN+rVV10 single point, 2 runs (12 atoms): 29 s (96 k-points, light settings) and 42 s (24 k-points, spin-polarised) on 4 vCPUs (Intel Xeon).", "r²SCAN+rVV10 single point, 9 runs (spin-polarised, light settings): from 18 s (12 atoms, 96 k-points) to 60 s (24 atoms, 48 k-points) on 16 vCPUs (Intel Xeon), summing to 5.5 min.", "r²SCAN+rVV10 relaxation, 5 runs (spin-polarised): from 76 s (12 atoms, 96 k-points, 7 steps) to 3.8 min (24 atoms, 160 k-points, 4 steps) on 16 vCPUs (Intel Xeon), summing to 11 min.", "r²SCAN+rVV10 single point with band energies (12 atoms, 320 k-points, bands at 118 k-points, spin-polarised): 2.9 min on 16 vCPUs (Intel Xeon).", "r²SCAN+rVV10 single point with density of states (12 atoms, 81 k-points, 648-point k-mesh for the density of states, spin-polarised): 37 s on 16 vCPUs (Intel Xeon).", "r²SCAN+rVV10+SOC single point with density of states (12 atoms, 81 k-points, 648-point k-mesh for the density of states): 4.1 min on 16 vCPUs (Intel Xeon).", "Together these used 6.5 vCPU-hours."]}}